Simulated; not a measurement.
{"formula": "Mg2MnNbO6", "space_group": "P1", "property": "lattice thermal conductivity", "of": {"temperature_K": 300}, "method": {"name": "the phonons' Boltzmann equation with three-phonon, four-phonon and isotope scattering but none by spins, and wave-like tunnelling between branches, on forces from r²SCAN+U", "program": "The DFT code, phono3py 4.13 and FourPhonon 1.3, with our own scripts for the force constants", "known_error": "In our test of r²SCAN near 300 K on 44 crystals that are bonded in three dimensions, it lay typically 13% above single crystals' measured values and 50% above polycrystals', and one in ten was off by a factor of 2. None of those was a metal or a magnet, or held hydrogen."}, "notes": ["The crystal is taken as perfectly ordered, and any mixing of its elements on one kind of site, as in a solid solution, would usually lower the conductivity, and greatly if their masses differ widely.", "The conductivity is a mean over directions, for the perfect lattice as it is at 0 K, whether or not that survives to this temperature.", "The force constants were fitted to the forces in 142 randomly displaced supercells, with Born charges found by perturbation theory with PBEsol+U, on the crystal as relaxed in that, with a U of 3.9 eV on Mn.", "The forces are those of the antiferromagnetic state that was calculated, at 0 K. Heat that the spins carry is left out, and so is their scattering of phonons. That scattering would lower the lattice's part, above all where the spins are disordered. In our test at 300 K, MnF₂, MnO and MnTe, and NiO and Fe₂O₃ with a U, came out at 0.7 to 1.4 times their measured conductivities, but Cr₂O₃ at 3.4 times.", "The strongest bonds set the cubic forces' share, which says little of a loosely held atom.", "The carriers' medians are weighted by the heat that each mode carries, and that of the free path needn't be the product of the other two. These medians follow whichever modes still carry the heat, so more scattering can raise them.", "Branches are counted from the lowest at each wavevector.", "The phonons' mesh has 891 wavevectors, and a listed mode's share of the heat is that of all its equivalent wavevectors together. The modes nearest Γ also stand for the longer waves that the mesh misses, so their shares, and those of the lowest frequencies, depend on the mesh.", "Tunnelling between branches is in the conductivity, and is left out of the shares of the heat and of the medians.", "An element's sites are numbered in the order in which the structure lists them.", "The heat capacity and the diffusivity too are the vibrations' alone.", "Wavevectors q are in the reciprocal axes of the conventional cell.", "The remaining notes are on the crystal's structure and ground state.", "In our tests on oxides, the gap in r²SCAN with a U missed measured ones by 0.5 eV on average, and was about as often too wide as too narrow.", "r²SCAN+U can choose the wrong magnetic order, or give one to a crystal that really has none."], "structure": {"cell": {"a": 5.053, "b": 5.159, "c": 5.419, "alpha": 62.55, "beta": 89.64, "gamma": 61.61}, "sites": [["Mg", "1a", 0, 0, 0], ["Mg", "1a", 0.5013, 0.0086, 0.4863], ["Mn", "1a", 0.7852, 0.4325, 0.3635], ["Nb", "1a", 0.2866, 0.4274, 0.8632], ["O", "1a", 0.0676, 0.5264, 0.1635], ["O", "1a", 0.2127, 0.8783, 0.6967], ["O", "1a", 0.3905, 0.9503, 0.156], ["O", "1a", 0.5785, 0.2543, 0.6592], ["O", "1a", 0.6883, 0.2482, 0.1701], ["O", "1a", 0.9133, 0.5272, 0.6502]], "relaxed_in": "r²SCAN+U (U = 1.7 eV on Mn)", "starting_structure": "a calculated one from the Alexandria database"}, "values": {"conductivity_W_per_m_K": 7.7, "conductivity_by_axis_W_per_m_K": {"a": 8.4, "b": 7.8, "c": 8.5}, "principal_conductivities_W_per_m_K": [5.9, 8.5, 8.7], "isotopically_pure_conductivity_W_per_m_K": 7.7, "conductivity_in_100_nm_grains_W_per_m_K": 5.1, "conductivity_by_axis_within_one_100_nm_grain_W_per_m_K": {"a": 5.5, "b": 5.1, "c": 5.5}, "frequency_below_which_heat_is_carried_in_100_nm_grains_cm-1": {"50%": 104, "90%": 288}, "percent_of_heat_by_the_lowest_three_branches_in_100_nm_grains": 80, "lattice_thermal_diffusivity_mm2_per_s": 2.6, "isochoric_heat_capacity_MJ_per_m3_K": 2.93, "heat_carriers": {"median_free_path_nm": 40, "median_speed_km_per_s": 4.2, "median_lifetime_ps": 8.4, "percent_of_heat_capacity_that_carries_half_the_heat": 0.59}, "frequency_below_which_heat_is_carried_cm-1": {"50%": 80, "90%": 206}, "percent_of_heat_by_frequency_cm-1": {"0 to 50": 19, "50 to 100": 41, "100 to 150": 25, "150 to 200": 5, "200 to 250": 2, "250 to 300": 2, "300 to 350": 2, "over 350": 4}, "percent_of_heat_by_branch": {"1": 24, "2": 34, "3": 29, "4": 1, "5": 1, "6": 1, "7 to 30": 9}, "modes_that_carry_the_most_heat": [{"branch": 3, "at": "q = (0, 0, 1/9)", "equivalent_wavevectors": 2, "frequency_cm-1": 62, "speed_km_per_s": 7.8, "lifetime_ps": 28, "percent_of_heat": 3.7}, {"branch": 3, "at": "q = (1/11, 1/9, 0)", "equivalent_wavevectors": 2, "frequency_cm-1": 69, "speed_km_per_s": 8.1, "lifetime_ps": 23, "percent_of_heat": 3.5}, {"branch": 2, "at": "q = (1/11, 1/9, 1/9)", "equivalent_wavevectors": 2, "frequency_cm-1": 45, "speed_km_per_s": 4.8, "lifetime_ps": 49, "percent_of_heat": 2.4}, {"branch": 3, "at": "q = (1/11, 0, 0)", "equivalent_wavevectors": 2, "frequency_cm-1": 55, "speed_km_per_s": 7.7, "lifetime_ps": 20, "percent_of_heat": 2.3}, {"branch": 3, "at": "q = (0, 1/9, 1/9)", "equivalent_wavevectors": 2, "frequency_cm-1": 72, "speed_km_per_s": 8.0, "lifetime_ps": 15, "percent_of_heat": 2.2}, {"branch": 1, "at": "q = (1/11, 0, −1/9)", "equivalent_wavevectors": 2, "frequency_cm-1": 39, "speed_km_per_s": 4.4, "lifetime_ps": 51, "percent_of_heat": 2.0}, {"branch": 2, "at": "q = (1/11, 0, −1/9)", "equivalent_wavevectors": 2, "frequency_cm-1": 43, "speed_km_per_s": 4.5, "lifetime_ps": 41, "percent_of_heat": 1.7}, {"branch": 1, "at": "q = (0, 1/9, 0)", "equivalent_wavevectors": 2, "frequency_cm-1": 41, "speed_km_per_s": 4.1, "lifetime_ps": 48, "percent_of_heat": 1.7}], "heat_capacity_weighted_anharmonic_linewidth_percent_of_frequency": 1.8, "cubic_forces_at_classical_thermal_displacements_percent_of_harmonic": 15, "four_phonon_percent_of_heat_carrying_phonons_scattering": 5, "tunnelling_percent_of_conductivity": 5}, "ground_state": {"method": "r²SCAN+U", "program": "dft", "energy_above_hull_meV_per_atom": 48, "magnetic_order": "antiferromagnetic"}, "notes_on_the_results": {"notes": ["The direction of the lowest principal value lies 18° from the normal to a and c.", "The conductivity would be 5% higher without four-phonon scattering, and unchanged in the relaxation-time approximation.", "Our own correction for the longest sound waves, which phono3py's mesh samples poorly, gives 16% of the conductivity.", "The grains' walls are taken to scatter every phonon. The conductivity in grains includes 0.42 W/(m K) of tunnelling, which was calculated again with the walls' scattering added to the modes' widths. The values by axis within one grain include tunnelling.", "Tunnelling isn't calculated again for the mean values without four-phonon scattering and with one isotope of each element, but is held at 0.42 W/(m K).", "By the fitted force constants, the lowest optical mode at Γ is 175 cm⁻¹, with 42% of its kinetic energy on Mg (24% on Mg1 and 18% on Mg2), 27% on O (16% on O1), 21% on Nb and 11% on Mn; and the lowest mode of the waves that double the cell, at q = (1/2, 1/2, 1/2), is 121 cm⁻¹, with 56% of its kinetic energy on Nb, 23% on O and 21% on Mg (14% on Mg1). A mode can be low because its atoms are heavy, so these shares needn't show which atom is held most loosely.", "A separate calculation of its harmonic spectrum, by frozen waves, found no imaginary mode at its own wavevectors."]}, "run_times": {"this_property": ["Drawing of randomly displaced supercells: 3 s on 4 vCPUs (AMD EPYC).", "r²SCAN+U single point, 146 runs (spin-polarised): from 17 s (60 atoms, 2×2×2 k-mesh) to 1.7 min (100 atoms, 18 k-points) on 16 vCPUs (AMD EPYC), summing to 94 min.", "PBEsol+U single point, 4 runs (20 atoms, spin-polarised): from 12 s (24 k-points, light settings) to 25 s (48 k-points) on 4 vCPUs (AMD EPYC), summing to 76 s.", "PBEsol+U single point (20 atoms, 192 k-points, spin-polarised): 25 s on 16 vCPUs (AMD EPYC).", "PBEsol+U search for the lowest filling of the orbitals, 2 runs (20 atoms, 18 k-points, spin-polarised, light settings): 13 to 24 s each on 4 vCPUs (AMD EPYC).", "PBEsol+U relaxation (20 atoms, 48 k-points, spin-polarised, 7 steps): 31 s on 16 vCPUs (AMD EPYC).", "PBEsol+U single point with band energies, 2 runs (20 atoms, 192 k-points, spin-polarised): 32 s (bands at 7 k-points) and 43 s (bands at 132 k-points) on 16 vCPUs (AMD EPYC).", "PBEsol+U DFPT permittivity and Born charges with their ground state (20 atoms, 108 k-points, further k-points of its own for the field's response, spin-polarised): 51 s on 16 vCPUs (AMD EPYC).", "phono3py and FourPhonon, phonon Boltzmann transport with three-phonon scattering and randomly sampled four-phonon processes, after a fit of force constants to given forces (10 atoms, 891 three-phonon q-points): 15 min on 16 vCPUs (AMD EPYC).", "Together these used 30 vCPU-hours."]}}